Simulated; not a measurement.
{"formula": "Bi2(CO3)3", "space_group": "I2_13", "property": "surface energy and band edges", "of": {"face": "(1 1 1)", "terminations": ["3 O, with 3 O at 0.44 Å and 3 O at 0.63 Å beneath it as cut", "3 O, with 3 O at 0.45 Å and BiC3O3 at 0.68 Å beneath it as cut"]}, "method": {"name": "r²SCAN on a slab, with HSE06 for the band edges that are marked so", "program": "dft", "known_error": "In our tests on ten faces, ionisation energies were on average 0.4 eV off in HSE06 and 0.8 in r²SCAN, and up to 1.1 and 1.7 too low (MgO), and seven faces' affinities 0.3 and 0.4 eV off on average, and up to 0.9 and 1.2; the surface energy is untested."}, "notes": ["The band edges are the crystal's own, and leave out the face's states in the gap, which either side may hold.", "The cut breaks 11.7 Bi–O (2.43 to 2.66 Å) bonds per nm², for the two new faces together.", "The slab's two sides differ, so its energy and stress are their means, and any pair of numbers is in the order of the terminations.", "The slab is bare and stoichiometric. A learned potential (PET-OMat) chose its cut and starting positions, from which r²SCAN relaxed it, with its middle held. A reconstruction may have been missed.", "The remaining notes are on the crystal's structure and ground state.", "With spin–orbit coupling a gap in r²SCAN is usually too narrow, so it needn't be nearer the real one than the gap without."], "structure": {"cell": {"a": 9.42}, "sites": [["Bi", "8a", 0.0311, 0.0311, 0.0311], ["C", "12b", 0.3332, 0, 0.25], ["O", "12b", 0.4684, 0, 0.25], ["O", "24c", 0.0006, 0.1307, 0.2668]], "relaxed_in": "r²SCAN", "starting_structure": "a guess, made by putting other elements into another crystal's structure, and relaxing or resizing it with learned potentials", "slab": {"atoms": 168, "thickness_A": 16.3, "surface_cell": {"a": 13.32, "b": 13.32, "gamma": 60.0}}}, "values": {"mean_surface_energy_J_per_m2": 0.35, "ionisation_energy_eV": [7.53, 7.54], "electron_affinity_eV": [3.15, 3.16], "ionisation_energy_hse06_eV": [8.13, 8.14], "electron_affinity_hse06_eV": [2.96, 2.97], "filled_surface_states_above_valence_top_eV": 0.27, "empty_surface_states_below_conduction_bottom_eV": 0.17, "mean_tensile_surface_stress_averaged_over_directions_N_per_m": 0.5, "outer_atoms_move_out_from_slab_middle_A": [{"O": -0.01}, {"O": 0.05}]}, "ground_state": {"method": "r²SCAN", "program": "dft", "energy_above_hull_meV_per_atom": 0, "magnetic_order": "none"}, "notes_on_the_results": {"notes": ["The values leave out spin–orbit coupling, which takes the crystal's gap from 4.38 to 3.50 eV, and can move both band edges.", "The remaining notes are on the crystal's structure and ground state.", "Without spin–orbit coupling, a wide gap in r²SCAN of an oxide of Bi is typically within about 10% of the measured edge of absorption."]}, "run_times": {"this_property": ["The learned potential PET-OMat, first guess at the structure, which DFT may not use (28 atoms): 12 s on 4 vCPUs (AMD EPYC).", "The learned potential PET-OMat, screening and relaxations of candidate slabs, 5 runs: from 3.5 min (at most 128 atoms, 1 face) to 9.3 min (at most 128 atoms, 6 faces) on 16 vCPUs (AMD EPYC), summing to 29 min.", "r²SCAN single point, 19 runs: from 9 s (28 atoms, 42 k-points) to 10 min (168 atoms, 24 k-points, cell with vacuum) on 16 vCPUs (AMD EPYC), summing to 48 min.", "r²SCAN single point (28 atoms, 54 k-points): 36 s on 4 vCPUs (AMD EPYC).", "r²SCAN relaxation in a fixed cell, 4 runs (4 k-points, cell with vacuum): from 75 s (112 atoms, 11 steps) to 7.0 min (168 atoms, 22 steps) on 16 vCPUs (AMD EPYC), summing to 14 min.", "r²SCAN single point with band energies, 2 runs (168 atoms, cell with vacuum): 1.8 min (4 k-points, bands at 6 k-points) and 5.1 min (6 k-points, bands at 17 k-points) on 16 vCPUs (AMD EPYC).", "r²SCAN single point with band energies (28 atoms, 3×3×3 k-mesh, bands at 1 k-point): 12 s on 4 vCPUs (AMD EPYC).", "HSE06 single point with band energies (28 atoms, 3×3×3 k-mesh, bands at 3 k-points): 33 s on 16 vCPUs (AMD EPYC).", "HSE06 single point, 2 runs (112 atoms, cell with vacuum): 64 s (1 k-point) and 2.8 min (2 k-points) on 16 vCPUs (AMD EPYC).", "Together these used 27 vCPU-hours.", "These runs were for 4 cuts of its faces together."]}}